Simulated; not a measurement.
{"material": "amorphous Y₀.₇B₀.₃O₁.₀₉N₀.₂₇ on 4H-SiC", "family": "amorphous insulators on GaN and silicon carbide", "design": {"channel": "4H-SiC", "host": "Y", "guest": "B", "share": 0.3, "nitrogen": 0.2}, "what": "one periodic stack of amorphous Y₀.₇B₀.₃O₁.₀₉N₀.₂₇ and 4H-SiC(0001), with two interfaces", "formula": "Y31B13C120H24N14O57Si120", "method": "Quenched from the melt with the learned potential PET-MAD, and partly relaxed in r²SCAN with the channel's inner planes held. The barriers use this stack's line-up, HSE06 edges for the channel, and dielectric-dependent PBE0 edges for the vibrating glass. The channel is two mirrored halves, whose backs are capped with hydrogen and face each other across a gap.", "check_against_measurements": {"summary": "Barriers for holes were compared with 18 photoemission values from three groups, mostly of simple oxides on GaN. A change of insulator within one group's values was 0.63 eV off, against 1.03 eV for predicting no change, but among the metal oxides alone it was hardly better than predicting no change. Barriers for electrons failed the same check (1.6 eV off, no better than no change), and oxynitrides, the interface's own dipole and the other properties are unchecked.", "properties": {"barrier for holes": {"bar": "missed, with an error in a change of 0.63 eV, where 0.5 was allowed and predicting no change gives 1.03", "least_change_taken_as_resolved": "0.65 eV"}}, "failed": {"barrier for electrons": "an error in a change of 1.63 eV, against a bar of 0.50 and 1.60 for predicting no change"}}, "known_limit": "Against 12 measured cases on GaN and SiC, ten of this method's conduction edges were within about 0.8 eV, as often high as low. MgO's was about 3 eV too low, and that of an oxide of Al and Ti 1.5 eV too high. So a change in the barrier for electrons between insulators was no better than predicting none.", "caveats": ["By our own rule, a cell is partly crystallised if its cations' strongest Bragg peak is over half a perfect crystal's. Glassy ones have 0.15 to 0.4 of it, and some lie between.", "The hybrid's gaps of these glasses can miss those of real films by about 2 eV either way. Silica's is 9.9 eV against a measured 8.9 (Afanas'ev and Stesmans, 2000), and MgO's barriers on GaN are 2.3 eV for holes and 0.1 for electrons, against a measured 1.2 and 2.8 (Supardan and colleagues, 2019)."], "quench_ps": 13.8, "partly_crystallised": false, "strongest_bragg_peak_of_the_cations": 0.211, "barriers_ev": {"electrons": 0.837, "holes": 1.145}, "r2scan_gap_at_one_k_point_ev": 1.668, "largest_force_left_ev_angstrom": 0.105, "structure_from_learned_potential": {"lattice_angstrom": [[9.228, 5.328, 0.0], [-9.228, 5.328, 0.0], [0.0, 0.0, 46.07]], "sites_fractional": [["Si", 0.0002, 0.5102, 0.5971], ["Si", 0.174, 0.8433, 0.5955], ["Si", 0.0009, 0.0056, 0.5955], ["Si", 0.1692, 0.3414, 0.5983], ["Si", 0.3426, 0.6763, 0.5952], ["Si", 0.3302, 0.1637, 0.5923], ["Si", 0.5062, 0.5071, 0.596], ["Si", 0.6677, 0.8388, 0.5926], ["Si", 0.5067, 0.9998, 0.5949], ["Si", 0.6669, 0.3343, 0.5937], ["Si", 0.8398, 0.6719, 0.5923], ["Si", 0.838, 0.173, 0.5961], ["C", 0.1711, 0.6731, 0.5831], ["C", 0.3398, 0.0023, 0.5806], ["C", 0.1673, 0.173, 0.5818], ["C", 0.3373, 0.5055, 0.583], ["C", 0.5025, 0.8365, 0.5793], ["C", 0.4988, 0.3355, 0.5817], ["C", 0.6715, 0.6718, 0.5811], ["C", 0.8354, 0.0055, 0.5812], ["C", 0.6696, 0.1684, 0.5815], ["C", 0.8341, 0.5024, 0.5805], ["C", 0.0064, 0.8401, 0.5813], ["C", 0.0036, 0.3423, 0.583], ["Si", 0.1673, 0.6675, 0.5409], ["Si", 0.3345, 0.9998, 0.5398], ["Si", 0.1662, 0.1683, 0.5405], ["Si", 0.3335, 0.5005, 0.5411], ["Si", 0.5, 0.8338, 0.5393], ["Si", 0.4995, 0.3338, 0.5402], ["Si", 0.6671, 0.6672, 0.5399], ["Si", 0.8338, 0.0014, 0.5402], ["Si", 0.6672, 0.1665, 0.5403], ["Si", 0.8338, 0.4999, 0.5399], ["Si", 0.0016, 0.8349, 0.5401], ["Si", 0.0008, 0.3352, 0.5413], ["C", 0.1667, 0.5, 0.5266], ["C", 0.3333, 0.8333, 0.5266], ["C", 0.1667, 1.0, 0.5266], ["C", 0.3333, 0.3333, 0.5266], ["C", 0.5, 0.6667, 0.5266], ["C", 0.5, 0.1667, 0.5266], ["C", 0.6667, 0.5, 0.5266], ["C", 0.8333, 0.8333, 0.5266], ["C", 0.6667, 1.0, 0.5266], ["C", 0.8333, 0.3333, 0.5266], ["C", 0.0, 0.6667, 0.5266], ["C", 0.0, 0.1667, 0.5266], ["Si", 0.1667, 0.5, 0.4855], ["Si", 0.3333, 0.8333, 0.4855], ["Si", 0.1667, 1.0, 0.4855], ["Si", 0.3333, 0.3333, 0.4855], ["Si", 0.5, 0.6667, 0.4855], ["Si", 0.5, 0.1667, 0.4855], ["Si", 0.6667, 0.5, 0.4855], ["Si", 0.8333, 0.8333, 0.4855], ["Si", 0.6667, 1.0, 0.4855], ["Si", 0.8333, 0.3333, 0.4855], ["Si", 0.0, 0.6667, 0.4855], ["Si", 0.0, 0.1667, 0.4855], ["C", 0.1667, 0.6667, 0.4718], ["C", 0.3333, 0.0, 0.4718], ["C", 0.1667, 0.1667, 0.4718], ["C", 0.3333, 0.5, 0.4718], ["C", 0.5, 0.8333, 0.4718], ["C", 0.5, 0.3333, 0.4718], ["C", 0.6667, 0.6667, 0.4718], ["C", 0.8333, 0.0, 0.4718], ["C", 0.6667, 0.1667, 0.4718], ["C", 0.8333, 0.5, 0.4718], ["C", 0.0, 0.8333, 0.4718], ["C", 0.0, 0.3333, 0.4718], ["Si", 0.1667, 0.6667, 0.4309], ["Si", 0.3333, 0.0, 0.4309], ["Si", 0.1667, 0.1667, 0.4309], ["Si", 0.3333, 0.5, 0.4309], ["Si", 0.5, 0.8333, 0.4309], ["Si", 0.5, 0.3333, 0.4309], ["Si", 0.6667, 0.6667, 0.4309], ["Si", 0.8333, 0.0, 0.4309], ["Si", 0.6667, 0.1667, 0.4309], ["Si", 0.8333, 0.5, 0.4309], ["Si", 0.0, 0.8333, 0.4309], ["Si", 0.0, 0.3333, 0.4309], ["C", 1.0, 0.5, 0.4173], ["C", 0.1667, 0.8333, 0.4173], ["C", 0.0, 0.0, 0.4173], ["C", 0.1667, 0.3333, 0.4173], ["C", 0.3333, 0.6667, 0.4173], ["C", 0.3333, 0.1667, 0.4173], ["C", 0.5, 0.5, 0.4173], ["C", 0.6667, 0.8333, 0.4173], ["C", 0.5, 1.0, 0.4173], ["C", 0.6667, 0.3333, 0.4173], ["C", 0.8333, 0.6667, 0.4173], ["C", 0.8333, 0.1667, 0.4173], ["Si", 1.0, 0.5, 0.3762], ["Si", 0.1667, 0.8333, 0.3762], ["Si", 0.0, 0.0, 0.3762], ["Si", 0.1667, 0.3333, 0.3762], ["Si", 0.3333, 0.6667, 0.3762], ["Si", 0.3333, 0.1667, 0.3762], ["Si", 0.5, 0.5, 0.3762], ["Si", 0.6667, 0.8333, 0.3762], ["Si", 0.5, 1.0, 0.3762], ["Si", 0.6667, 0.3333, 0.3762], ["Si", 0.8333, 0.6667, 0.3762], ["Si", 0.8333, 0.1667, 0.3762], ["C", 0.1667, 0.6667, 0.3625], ["C", 0.3333, 0.0, 0.3625], ["C", 0.1667, 0.1667, 0.3625], ["C", 0.3333, 0.5, 0.3625], ["C", 0.5, 0.8333, 0.3625], ["C", 0.5, 0.3333, 0.3625], ["C", 0.6667, 0.6667, 0.3625], ["C", 0.8333, 0.0, 0.3625], ["C", 0.6667, 0.1667, 0.3625], ["C", 0.8333, 0.5, 0.3625], ["C", 0.0, 0.8333, 0.3625], ["C", 0.0, 0.3333, 0.3625], ["H", 0.1667, 0.6667, 0.3393], ["H", 0.3333, 0.0, 0.3393], ["H", 0.1667, 0.1667, 0.3393], ["H", 0.3333, 0.5, 0.3393], ["H", 0.5, 0.8333, 0.3393], ["H", 0.5, 0.3333, 0.3393], ["H", 0.6667, 0.6667, 0.3393], ["H", 0.8333, 0.0, 0.3393], ["H", 0.6667, 0.1667, 0.3393], ["H", 0.8333, 0.5, 0.3393], ["H", 0.0, 0.8333, 0.3393], ["H", 0.0, 0.3333, 0.3393], ["Si", 0.0039, 0.4997, 0.9991], ["Si", 0.1549, 0.826, 0.0001], ["Si", 0.9937, 0.9964, 0.0007], ["Si", 0.1653, 0.3345, 0.0074], ["Si", 0.3295, 0.6762, 0.9996], ["Si", 0.3282, 0.1554, 0.9947], ["Si", 0.4965, 0.4959, 0.9989], ["Si", 0.6592, 0.8342, 0.0006], ["Si", 0.5013, 0.0034, 0.0014], ["Si", 0.6664, 0.338, 0.9975], ["Si", 0.8284, 0.678, 0.9997], ["Si", 0.8361, 0.1681, 0.9997], ["C", 0.1633, 0.6661, 0.0145], ["C", 0.3281, 0.9957, 0.0127], ["C", 0.1654, 0.1651, 0.0113], ["C", 0.3324, 0.5043, 0.0123], ["C", 0.4969, 0.8356, 0.0149], ["C", 0.4942, 0.3277, 0.0115], ["C", 0.6579, 0.6653, 0.0137], ["C", 0.8298, 0.9995, 0.0138], ["C", 0.6702, 0.1728, 0.0128], ["C", 0.8334, 0.5063, 0.0113], ["C", 0.9965, 0.8356, 0.015], ["C", 0.9981, 0.3319, 0.0149], ["Si", 0.1663, 0.6672, 0.0548], ["Si", 0.3325, 0.9996, 0.054], ["Si", 0.1669, 0.1655, 0.0546], ["Si", 0.334, 0.5018, 0.055], ["Si", 0.4992, 0.8338, 0.0551], ["Si", 0.4993, 0.3317, 0.0535], ["Si", 0.6652, 0.666, 0.0546], ["Si", 0.8322, 0.9995, 0.0548], ["Si", 0.6675, 0.1684, 0.0543], ["Si", 0.8333, 0.5016, 0.0535], ["Si", 0.9992, 0.8332, 0.0551], ["Si", 0.999, 0.3331, 0.0558], ["C", 0.1667, 0.5, 0.0682], ["C", 0.3333, 0.8333, 0.0682], ["C", 0.1667, 1.0, 0.0682], ["C", 0.3333, 0.3333, 0.0682], ["C", 0.5, 0.6667, 0.0682], ["C", 0.5, 0.1667, 0.0682], ["C", 0.6667, 0.5, 0.0682], ["C", 0.8333, 0.8333, 0.0682], ["C", 0.6667, 1.0, 0.0682], ["C", 0.8333, 0.3333, 0.0682], ["C", 0.0, 0.6667, 0.0682], ["C", 0.0, 0.1667, 0.0682], ["Si", 0.1667, 0.5, 0.1093], ["Si", 0.3333, 0.8333, 0.1093], ["Si", 0.1667, 1.0, 0.1093], ["Si", 0.3333, 0.3333, 0.1093], ["Si", 0.5, 0.6667, 0.1093], ["Si", 0.5, 0.1667, 0.1093], ["Si", 0.6667, 0.5, 0.1093], ["Si", 0.8333, 0.8333, 0.1093], ["Si", 0.6667, 1.0, 0.1093], ["Si", 0.8333, 0.3333, 0.1093], ["Si", 0.0, 0.6667, 0.1093], ["Si", 0.0, 0.1667, 0.1093], ["C", 0.1667, 0.6667, 0.123], ["C", 0.3333, 0.0, 0.123], ["C", 0.1667, 0.1667, 0.123], ["C", 0.3333, 0.5, 0.123], ["C", 0.5, 0.8333, 0.123], ["C", 0.5, 0.3333, 0.123], ["C", 0.6667, 0.6667, 0.123], ["C", 0.8333, 0.0, 0.123], ["C", 0.6667, 0.1667, 0.123], ["C", 0.8333, 0.5, 0.123], ["C", 0.0, 0.8333, 0.123], ["C", 0.0, 0.3333, 0.123], ["Si", 0.1667, 0.6667, 0.164], ["Si", 0.3333, 0.0, 0.164], ["Si", 0.1667, 0.1667, 0.164], ["Si", 0.3333, 0.5, 0.164], ["Si", 0.5, 0.8333, 0.164], ["Si", 0.5, 0.3333, 0.164], ["Si", 0.6667, 0.6667, 0.164], ["Si", 0.8333, 0.0, 0.164], ["Si", 0.6667, 0.1667, 0.164], ["Si", 0.8333, 0.5, 0.164], ["Si", 0.0, 0.8333, 0.164], ["Si", 0.0, 0.3333, 0.164], ["C", 1.0, 0.5, 0.1775], ["C", 0.1667, 0.8333, 0.1775], ["C", 0.0, 0.0, 0.1775], ["C", 0.1667, 0.3333, 0.1775], ["C", 0.3333, 0.6667, 0.1775], ["C", 0.3333, 0.1667, 0.1775], ["C", 0.5, 0.5, 0.1775], ["C", 0.6667, 0.8333, 0.1775], ["C", 0.5, 1.0, 0.1775], ["C", 0.6667, 0.3333, 0.1775], ["C", 0.8333, 0.6667, 0.1775], ["C", 0.8333, 0.1667, 0.1775], ["Si", 1.0, 0.5, 0.2186], ["Si", 0.1667, 0.8333, 0.2186], ["Si", 0.0, 0.0, 0.2186], ["Si", 0.1667, 0.3333, 0.2186], ["Si", 0.3333, 0.6667, 0.2186], ["Si", 0.3333, 0.1667, 0.2186], ["Si", 0.5, 0.5, 0.2186], ["Si", 0.6667, 0.8333, 0.2186], ["Si", 0.5, 1.0, 0.2186], ["Si", 0.6667, 0.3333, 0.2186], ["Si", 0.8333, 0.6667, 0.2186], ["Si", 0.8333, 0.1667, 0.2186], ["C", 0.1667, 0.6667, 0.2323], ["C", 0.3333, 0.0, 0.2323], ["C", 0.1667, 0.1667, 0.2323], ["C", 0.3333, 0.5, 0.2323], ["C", 0.5, 0.8333, 0.2323], ["C", 0.5, 0.3333, 0.2323], ["C", 0.6667, 0.6667, 0.2323], ["C", 0.8333, 0.0, 0.2323], ["C", 0.6667, 0.1667, 0.2323], ["C", 0.8333, 0.5, 0.2323], ["C", 0.0, 0.8333, 0.2323], ["C", 0.0, 0.3333, 0.2323], ["H", 0.1667, 0.6667, 0.2555], ["H", 0.3333, 0.0, 0.2555], ["H", 0.1667, 0.1667, 0.2555], ["H", 0.3333, 0.5, 0.2555], ["H", 0.5, 0.8333, 0.2555], ["H", 0.5, 0.3333, 0.2555], ["H", 0.6667, 0.6667, 0.2555], ["H", 0.8333, 0.0, 0.2555], ["H", 0.6667, 0.1667, 0.2555], ["H", 0.8333, 0.5, 0.2555], ["H", 0.0, 0.8333, 0.2555], ["H", 0.0, 0.3333, 0.2555], ["O", 0.8424, 0.179, 0.6316], ["N", 0.5797, 0.9573, 0.7394], ["O", 0.5689, 0.8814, 0.8472], ["O", 0.1669, 0.3501, 0.6338], ["O", 0.0014, 0.0073, 0.8756], ["N", 0.5647, 0.3721, 0.8108], ["Y", 0.8121, 0.3277, 0.6623], ["Y", 0.4698, 0.3154, 0.932], ["N", 0.8773, 0.9112, 0.6859], ["Y", 0.9803, 0.1414, 0.6645], ["O", 0.537, 0.8413, 0.6722], ["N", 0.8219, 0.709, 0.9632], ["B", 0.8646, 0.8467, 0.9512], ["O", 0.9498, 0.5636, 0.734], ["N", 0.0144, 0.4826, 0.9635], ["N", 0.5275, 0.0438, 0.7864], ["O", 0.6967, 0.4891, 0.9023], ["Y", 0.8736, 0.5487, 0.944], ["O", 0.7808, 0.91, 0.7349], ["Y", 0.2882, 0.9913, 0.7914], ["Y", 0.6853, 0.4559, 0.7225], ["O", 0.2636, 0.8555, 0.8303], ["O", 0.319, 0.134, 0.6284], ["B", 0.283, 0.4206, 0.9081], ["Y", 0.4054, 0.43, 0.7849], ["Y", 0.4331, 0.991, 0.8623], ["O", 0.2272, 0.5838, 0.8478], ["Y", 0.7447, 0.6283, 0.8187], ["O", 0.6426, 0.833, 0.6282], ["N", 0.2208, 0.7546, 0.7701], ["B", 0.9144, 0.5297, 0.7631], ["O", 0.4856, 0.4897, 0.9632], ["O", 0.771, 0.1501, 0.6929], ["Y", 0.7748, 0.9282, 0.8789], ["O", 0.7782, 0.8409, 0.7997], ["O", 0.6291, 0.2262, 0.8425], ["O", 0.6082, 0.2872, 0.6878], ["N", 0.2009, 0.279, 0.9187], ["O", 0.3216, 0.0326, 0.6731], ["Y", 0.7398, 0.2998, 0.884], ["Y", 0.0831, 0.889, 0.8511], ["B", 0.403, 0.459, 0.6946], ["O", 0.1937, 0.8732, 0.6316], ["Y", 0.7034, 0.2789, 0.7894], ["O", 0.5133, 0.9726, 0.6306], ["Y", 0.12, 0.6363, 0.8823], ["O", 0.9603, 0.4465, 0.7785], ["B", 0.5079, 0.0225, 0.756], ["O", 0.5508, 0.8406, 0.9058], ["O", 0.3796, 0.143, 0.8368], ["O", 0.4314, 0.4844, 0.9008], ["O", 0.5554, 0.5521, 0.6929], ["O", 0.8559, 0.1714, 0.9643], ["B", 0.2734, 0.0044, 0.6456], ["Y", 0.2768, 0.1799, 0.7312], ["O", 0.8214, 0.156, 0.8995], ["O", 0.5262, 0.5147, 0.6313], ["Y", 0.4774, 0.7302, 0.7164], ["Y", 0.4493, 0.6418, 0.8609], ["O", 0.6678, 0.3538, 0.9615], ["B", 0.7014, 0.5896, 0.8855], ["O", 0.8192, 0.1078, 0.7646], ["Y", 0.4798, 0.3164, 0.6553], ["O", 0.2839, 0.7457, 0.7011], ["N", 0.697, 0.6839, 0.868], ["O", 0.3372, 0.3128, 0.6901], ["O", 0.5406, 0.1482, 0.9065], ["B", 0.3081, 0.6988, 0.7666], ["O", 0.8218, 0.5665, 0.7762], ["Y", 0.9195, 0.2929, 0.7288], ["O", 0.9383, 0.4633, 0.9055], ["Y", 0.4783, 0.664, 0.9372], ["O", 0.5099, 0.6137, 0.8181], ["N", 0.9883, 0.5368, 0.6344], ["O", 0.8513, 0.6731, 0.6285], ["Y", 0.5785, 0.8418, 0.7998], ["N", 0.3152, 0.1278, 0.9578], ["O", 0.3378, 0.6995, 0.9645], ["B", 0.5174, 0.8434, 0.6419], ["O", 0.2088, 0.2301, 0.772], ["O", 0.9775, 0.9788, 0.9647], ["O", 0.8464, 0.5724, 0.6732], ["O", 0.3201, 0.5192, 0.6985], ["O", 0.3734, 0.7061, 0.631], ["Y", 0.1945, 0.5639, 0.6655], ["N", 0.9611, 0.6404, 0.845], ["Y", 0.0989, 0.042, 0.9186], ["Y", 0.9801, 0.0098, 0.775], ["O", 0.7223, 0.2977, 0.7429], ["O", 0.4087, 0.0477, 0.7391], ["O", 0.4822, 0.3863, 0.745], ["O", 0.2389, 0.5263, 0.9086], ["O", 0.0832, 0.959, 0.8082], ["Y", 0.5306, 0.0462, 0.6952], ["O", 0.1209, 0.9569, 0.7475], ["O", 0.0175, 0.3826, 0.6862], ["O", 0.0056, 0.1223, 0.7188], ["O", 0.5149, 0.0114, 0.9661], ["N", 0.3996, 0.6482, 0.765], ["Y", 0.3182, 0.9227, 0.9396], ["O", 0.8452, 0.8815, 0.9233], ["N", 0.2168, 0.8847, 0.8945], ["O", 0.1294, 0.8058, 0.9651], ["O", 0.6599, 0.3274, 0.6288], ["B", 0.5173, 0.2547, 0.8305], ["Y", 0.7223, 0.7276, 0.661], ["Y", 0.6749, 0.0296, 0.9358], ["O", 0.9961, 0.0097, 0.6302], ["B", 0.8923, 0.9794, 0.7121], ["O", 0.6504, 0.8423, 0.9652], ["Y", 0.0193, 0.3374, 0.9306], ["B", 0.9035, 0.5978, 0.6457], ["Y", 0.1402, 0.7853, 0.7264], ["Y", 0.1115, 0.6243, 0.8137], ["B", 0.726, 0.9979, 0.7465]]}, "structure_after_r2scan": {"lattice_angstrom": [[9.228, 5.328, 0.0], [-9.228, 5.328, 0.0], [0.0, 0.0, 46.07]], "sites_fractional": [["Si", 0.9995, 0.5059, 0.5968], ["Si", 0.1731, 0.8397, 0.5954], ["Si", 0.0009, 0.0023, 0.5954], ["Si", 0.1691, 0.3382, 0.5978], ["Si", 0.3421, 0.6724, 0.5948], ["Si", 0.3301, 0.1603, 0.5925], ["Si", 0.505, 0.5023, 0.5962], ["Si", 0.6675, 0.835, 0.5929], ["Si", 0.5066, 0.9961, 0.5952], ["Si", 0.6666, 0.3311, 0.5938], ["Si", 0.8396, 0.6685, 0.5927], ["Si", 0.8376, 0.1692, 0.5958], ["C", 0.1708, 0.67, 0.583], ["C", 0.3397, 0.9993, 0.5807], ["C", 0.1677, 0.17, 0.5818], ["C", 0.3373, 0.5024, 0.5827], ["C", 0.5027, 0.8337, 0.5793], ["C", 0.4986, 0.332, 0.5817], ["C", 0.6712, 0.6684, 0.5814], ["C", 0.8348, 0.0019, 0.5812], ["C", 0.6691, 0.1655, 0.5816], ["C", 0.8334, 0.4996, 0.5806], ["C", 0.0055, 0.8367, 0.5813], ["C", 0.0031, 0.3386, 0.5827], ["Si", 0.1672, 0.667, 0.541], ["Si", 0.3347, 0.9993, 0.5399], ["Si", 0.1664, 0.1678, 0.5406], ["Si", 0.3337, 0.5, 0.541], ["Si", 0.5002, 0.8335, 0.5394], ["Si", 0.4992, 0.3331, 0.5403], ["Si", 0.6671, 0.6667, 0.5402], ["Si", 0.8336, 0.0007, 0.5403], ["Si", 0.6669, 0.1658, 0.5404], ["Si", 0.8336, 0.4994, 0.54], ["Si", 0.0014, 0.8343, 0.5403], ["Si", 0.0006, 0.3346, 0.5412], ["C", 0.1667, 0.5, 0.5266], ["C", 0.3333, 0.8333, 0.5266], ["C", 0.1667, 1.0, 0.5266], ["C", 0.3333, 0.3333, 0.5266], ["C", 0.5, 0.6667, 0.5266], ["C", 0.5, 0.1667, 0.5266], ["C", 0.6667, 0.5, 0.5266], ["C", 0.8333, 0.8333, 0.5266], ["C", 0.6667, 1.0, 0.5266], ["C", 0.8333, 0.3333, 0.5266], ["C", 0.0, 0.6667, 0.5266], ["C", 0.0, 0.1667, 0.5266], ["Si", 0.1667, 0.5, 0.4855], ["Si", 0.3333, 0.8333, 0.4855], ["Si", 0.1667, 1.0, 0.4855], ["Si", 0.3333, 0.3333, 0.4855], ["Si", 0.5, 0.6667, 0.4855], ["Si", 0.5, 0.1667, 0.4855], ["Si", 0.6667, 0.5, 0.4855], ["Si", 0.8333, 0.8333, 0.4855], ["Si", 0.6667, 1.0, 0.4855], ["Si", 0.8333, 0.3333, 0.4855], ["Si", 0.0, 0.6667, 0.4855], ["Si", 0.0, 0.1667, 0.4855], ["C", 0.1667, 0.6667, 0.4718], ["C", 0.3333, 0.0, 0.4718], ["C", 0.1667, 0.1667, 0.4718], ["C", 0.3333, 0.5, 0.4718], ["C", 0.5, 0.8333, 0.4718], ["C", 0.5, 0.3333, 0.4718], ["C", 0.6667, 0.6667, 0.4718], ["C", 0.8333, 0.0, 0.4718], ["C", 0.6667, 0.1667, 0.4718], ["C", 0.8333, 0.5, 0.4718], ["C", 0.0, 0.8333, 0.4718], ["C", 0.0, 0.3333, 0.4718], ["Si", 0.1667, 0.6667, 0.4309], ["Si", 0.3333, 0.0, 0.4309], ["Si", 0.1667, 0.1667, 0.4309], ["Si", 0.3333, 0.5, 0.4309], ["Si", 0.5, 0.8333, 0.4309], ["Si", 0.5, 0.3333, 0.4309], ["Si", 0.6667, 0.6667, 0.4309], ["Si", 0.8333, 0.0, 0.4309], ["Si", 0.6667, 0.1667, 0.4309], ["Si", 0.8333, 0.5, 0.4309], ["Si", 0.0, 0.8333, 0.4309], ["Si", 0.0, 0.3333, 0.4309], ["C", 1.0, 0.5, 0.4173], ["C", 0.1667, 0.8333, 0.4173], ["C", 0.0, 0.0, 0.4173], ["C", 0.1667, 0.3333, 0.4173], ["C", 0.3333, 0.6667, 0.4173], ["C", 0.3333, 0.1667, 0.4173], ["C", 0.5, 0.5, 0.4173], ["C", 0.6667, 0.8333, 0.4173], ["C", 0.5, 1.0, 0.4173], ["C", 0.6667, 0.3333, 0.4173], ["C", 0.8333, 0.6667, 0.4173], ["C", 0.8333, 0.1667, 0.4173], ["Si", 1.0, 0.5, 0.3762], ["Si", 0.1667, 0.8333, 0.3762], ["Si", 0.0, 0.0, 0.3762], ["Si", 0.1667, 0.3333, 0.3762], ["Si", 0.3333, 0.6667, 0.3762], ["Si", 0.3333, 0.1667, 0.3762], ["Si", 0.5, 0.5, 0.3762], ["Si", 0.6667, 0.8333, 0.3762], ["Si", 0.5, 1.0, 0.3762], ["Si", 0.6667, 0.3333, 0.3762], ["Si", 0.8333, 0.6667, 0.3762], ["Si", 0.8333, 0.1667, 0.3762], ["C", 0.1667, 0.6667, 0.3625], ["C", 0.3333, 0.0, 0.3625], ["C", 0.1667, 0.1667, 0.3625], ["C", 0.3333, 0.5, 0.3625], ["C", 0.5, 0.8333, 0.3625], ["C", 0.5, 0.3333, 0.3625], ["C", 0.6667, 0.6667, 0.3625], ["C", 0.8333, 0.0, 0.3625], ["C", 0.6667, 0.1667, 0.3625], ["C", 0.8333, 0.5, 0.3625], ["C", 0.0, 0.8333, 0.3625], ["C", 0.0, 0.3333, 0.3625], ["H", 0.1667, 0.6667, 0.3393], ["H", 0.3333, 0.0, 0.3393], ["H", 0.1667, 0.1667, 0.3393], ["H", 0.3333, 0.5, 0.3393], ["H", 0.5, 0.8333, 0.3393], ["H", 0.5, 0.3333, 0.3393], ["H", 0.6667, 0.6667, 0.3393], ["H", 0.8333, 0.0, 0.3393], ["H", 0.6667, 0.1667, 0.3393], ["H", 0.8333, 0.5, 0.3393], ["H", 0.0, 0.8333, 0.3393], ["H", 0.0, 0.3333, 0.3393], ["Si", 0.0036, 0.4966, 0.9989], ["Si", 0.1555, 0.824, 0.9999], ["Si", 0.992, 0.9931, 0.0004], ["Si", 0.1643, 0.3322, 0.0069], ["Si", 0.3294, 0.6728, 0.9996], ["Si", 0.3269, 0.152, 0.9947], ["Si", 0.4958, 0.4929, 0.9991], ["Si", 0.6585, 0.8308, 0.0006], ["Si", 0.5004, 0.9999, 0.0012], ["Si", 0.6654, 0.335, 0.9978], ["Si", 0.8282, 0.6742, 0.9994], ["Si", 0.834, 0.1646, 0.9998], ["C", 0.1631, 0.6637, 0.0143], ["C", 0.3281, 0.9935, 0.0128], ["C", 0.164, 0.1626, 0.011], ["C", 0.3318, 0.5015, 0.0126], ["C", 0.4967, 0.833, 0.0148], ["C", 0.4938, 0.3255, 0.0117], ["C", 0.6582, 0.6628, 0.0137], ["C", 0.8289, 0.9967, 0.0138], ["C", 0.6686, 0.1699, 0.0128], ["C", 0.833, 0.5031, 0.0114], ["C", 0.9964, 0.8332, 0.0147], ["C", 0.9969, 0.329, 0.0149], ["Si", 0.1662, 0.6668, 0.0546], ["Si", 0.3326, 0.999, 0.0539], ["Si", 0.1666, 0.1653, 0.0546], ["Si", 0.3336, 0.5012, 0.0549], ["Si", 0.4991, 0.8333, 0.055], ["Si", 0.4991, 0.331, 0.0534], ["Si", 0.6652, 0.6655, 0.0544], ["Si", 0.8319, 0.9988, 0.0546], ["Si", 0.6672, 0.1676, 0.0541], ["Si", 0.8334, 0.5013, 0.0534], ["Si", 0.999, 0.8327, 0.0549], ["Si", 0.9989, 0.3326, 0.0556], ["C", 0.1667, 0.5, 0.0682], ["C", 0.3333, 0.8333, 0.0682], ["C", 0.1667, 1.0, 0.0682], ["C", 0.3333, 0.3333, 0.0682], ["C", 0.5, 0.6667, 0.0682], ["C", 0.5, 0.1667, 0.0682], ["C", 0.6667, 0.5, 0.0682], ["C", 0.8333, 0.8333, 0.0682], ["C", 0.6667, 1.0, 0.0682], ["C", 0.8333, 0.3333, 0.0682], ["C", 0.0, 0.6667, 0.0682], ["C", 0.0, 0.1667, 0.0682], ["Si", 0.1667, 0.5, 0.1093], ["Si", 0.3333, 0.8333, 0.1093], ["Si", 0.1667, 1.0, 0.1093], ["Si", 0.3333, 0.3333, 0.1093], ["Si", 0.5, 0.6667, 0.1093], ["Si", 0.5, 0.1667, 0.1093], ["Si", 0.6667, 0.5, 0.1093], ["Si", 0.8333, 0.8333, 0.1093], ["Si", 0.6667, 1.0, 0.1093], ["Si", 0.8333, 0.3333, 0.1093], ["Si", 0.0, 0.6667, 0.1093], ["Si", 0.0, 0.1667, 0.1093], ["C", 0.1667, 0.6667, 0.123], ["C", 0.3333, 0.0, 0.123], ["C", 0.1667, 0.1667, 0.123], ["C", 0.3333, 0.5, 0.123], ["C", 0.5, 0.8333, 0.123], ["C", 0.5, 0.3333, 0.123], ["C", 0.6667, 0.6667, 0.123], ["C", 0.8333, 0.0, 0.123], ["C", 0.6667, 0.1667, 0.123], ["C", 0.8333, 0.5, 0.123], ["C", 0.0, 0.8333, 0.123], ["C", 0.0, 0.3333, 0.123], ["Si", 0.1667, 0.6667, 0.164], ["Si", 0.3333, 0.0, 0.164], ["Si", 0.1667, 0.1667, 0.164], ["Si", 0.3333, 0.5, 0.164], ["Si", 0.5, 0.8333, 0.164], ["Si", 0.5, 0.3333, 0.164], ["Si", 0.6667, 0.6667, 0.164], ["Si", 0.8333, 0.0, 0.164], ["Si", 0.6667, 0.1667, 0.164], ["Si", 0.8333, 0.5, 0.164], ["Si", 0.0, 0.8333, 0.164], ["Si", 0.0, 0.3333, 0.164], ["C", 1.0, 0.5, 0.1775], ["C", 0.1667, 0.8333, 0.1775], ["C", 0.0, 0.0, 0.1775], ["C", 0.1667, 0.3333, 0.1775], ["C", 0.3333, 0.6667, 0.1775], ["C", 0.3333, 0.1667, 0.1775], ["C", 0.5, 0.5, 0.1775], ["C", 0.6667, 0.8333, 0.1775], ["C", 0.5, 1.0, 0.1775], ["C", 0.6667, 0.3333, 0.1775], ["C", 0.8333, 0.6667, 0.1775], ["C", 0.8333, 0.1667, 0.1775], ["Si", 1.0, 0.5, 0.2186], ["Si", 0.1667, 0.8333, 0.2186], ["Si", 0.0, 0.0, 0.2186], ["Si", 0.1667, 0.3333, 0.2186], ["Si", 0.3333, 0.6667, 0.2186], ["Si", 0.3333, 0.1667, 0.2186], ["Si", 0.5, 0.5, 0.2186], ["Si", 0.6667, 0.8333, 0.2186], ["Si", 0.5, 1.0, 0.2186], ["Si", 0.6667, 0.3333, 0.2186], ["Si", 0.8333, 0.6667, 0.2186], ["Si", 0.8333, 0.1667, 0.2186], ["C", 0.1667, 0.6667, 0.2323], ["C", 0.3333, 0.0, 0.2323], ["C", 0.1667, 0.1667, 0.2323], ["C", 0.3333, 0.5, 0.2323], ["C", 0.5, 0.8333, 0.2323], ["C", 0.5, 0.3333, 0.2323], ["C", 0.6667, 0.6667, 0.2323], ["C", 0.8333, 0.0, 0.2323], ["C", 0.6667, 0.1667, 0.2323], ["C", 0.8333, 0.5, 0.2323], ["C", 0.0, 0.8333, 0.2323], ["C", 0.0, 0.3333, 0.2323], ["H", 0.1667, 0.6667, 0.2555], ["H", 0.3333, 0.0, 0.2555], ["H", 0.1667, 0.1667, 0.2555], ["H", 0.3333, 0.5, 0.2555], ["H", 0.5, 0.8333, 0.2555], ["H", 0.5, 0.3333, 0.2555], ["H", 0.6667, 0.6667, 0.2555], ["H", 0.8333, 0.0, 0.2555], ["H", 0.6667, 0.1667, 0.2555], ["H", 0.8333, 0.5, 0.2555], ["H", 0.0, 0.8333, 0.2555], ["H", 0.0, 0.3333, 0.2555], ["O", 0.8418, 0.1728, 0.6313], ["N", 0.5747, 0.9316, 0.7394], ["O", 0.5584, 0.848, 0.8464], ["O", 0.1677, 0.3491, 0.6333], ["O", 0.9964, 0.9855, 0.8748], ["N", 0.5677, 0.3422, 0.8106], ["Y", 0.8101, 0.317, 0.6621], ["Y", 0.4702, 0.3074, 0.9324], ["N", 0.8709, 0.8961, 0.6856], ["Y", 0.9726, 0.1266, 0.6644], ["O", 0.5305, 0.8259, 0.6724], ["N", 0.8211, 0.7017, 0.9627], ["B", 0.86, 0.8387, 0.951], ["O", 0.9403, 0.5129, 0.7338], ["N", 0.0121, 0.4759, 0.9634], ["N", 0.5111, 0.0047, 0.7867], ["O", 0.6935, 0.4732, 0.9017], ["Y", 0.8715, 0.54, 0.9431], ["O", 0.7799, 0.8907, 0.735], ["Y", 0.2737, 0.9602, 0.7908], ["Y", 0.6751, 0.4273, 0.7246], ["O", 0.253, 0.8256, 0.8309], ["O", 0.32, 0.1298, 0.6287], ["B", 0.2797, 0.4069, 0.9086], ["Y", 0.3973, 0.3858, 0.7859], ["Y", 0.4263, 0.9625, 0.8613], ["O", 0.2211, 0.5547, 0.848], ["Y", 0.7429, 0.6004, 0.8171], ["O", 0.6411, 0.8253, 0.6285], ["N", 0.2045, 0.7187, 0.77], ["B", 0.9023, 0.4951, 0.7633], ["O", 0.4826, 0.4832, 0.9635], ["O", 0.7669, 0.1321, 0.6922], ["Y", 0.7685, 0.9107, 0.8785], ["O", 0.7617, 0.8056, 0.7973], ["O", 0.6189, 0.1877, 0.8425], ["O", 0.6085, 0.2711, 0.6881], ["N", 0.1943, 0.2646, 0.9182], ["O", 0.3264, 0.0239, 0.6727], ["Y", 0.7349, 0.2843, 0.8831], ["Y", 0.0716, 0.8573, 0.8515], ["B", 0.3958, 0.4344, 0.6955], ["O", 0.1934, 0.8682, 0.6314], ["Y", 0.6966, 0.2318, 0.7901], ["O", 0.5127, 0.9655, 0.631], ["Y", 0.1189, 0.6141, 0.8826], ["O", 0.9431, 0.4155, 0.781], ["B", 0.4969, 0.9895, 0.7561], ["O", 0.5493, 0.8317, 0.9057], ["O", 0.3715, 0.1139, 0.8353], ["O", 0.4285, 0.4697, 0.9013], ["O", 0.5486, 0.5277, 0.694], ["O", 0.8512, 0.165, 0.9643], ["B", 0.2761, 0.9984, 0.6454], ["Y", 0.2676, 0.141, 0.7302], ["O", 0.8175, 0.1412, 0.8986], ["O", 0.5217, 0.5043, 0.6316], ["Y", 0.4619, 0.7049, 0.7159], ["Y", 0.4447, 0.6125, 0.86], ["O", 0.6671, 0.3499, 0.9618], ["B", 0.7011, 0.5732, 0.8843], ["O", 0.8117, 0.083, 0.7656], ["Y", 0.4818, 0.3077, 0.6563], ["O", 0.2721, 0.7184, 0.7007], ["N", 0.6983, 0.6688, 0.8669], ["O", 0.3318, 0.2883, 0.6912], ["O", 0.5383, 0.1365, 0.9071], ["B", 0.2913, 0.662, 0.7665], ["O", 0.8151, 0.5466, 0.7727], ["Y", 0.9099, 0.2679, 0.728], ["O", 0.9333, 0.4449, 0.9056], ["Y", 0.4767, 0.6552, 0.937], ["O", 0.5009, 0.5754, 0.8178], ["N", 0.9866, 0.5274, 0.6343], ["O", 0.8512, 0.6664, 0.629], ["Y", 0.5608, 0.8014, 0.7986], ["N", 0.3142, 0.1217, 0.958], ["O", 0.3385, 0.692, 0.9645], ["B", 0.5139, 0.8327, 0.6418], ["O", 0.212, 0.1702, 0.775], ["O", 0.9721, 0.9726, 0.9644], ["O", 0.8463, 0.5614, 0.6734], ["O", 0.312, 0.4945, 0.6975], ["O", 0.3717, 0.6989, 0.6307], ["Y", 0.1898, 0.5403, 0.6637], ["N", 0.9498, 0.6058, 0.846], ["Y", 0.094, 0.0297, 0.9183], ["Y", 0.9674, 0.9683, 0.774], ["O", 0.7056, 0.2611, 0.7439], ["O", 0.3983, 0.0165, 0.7394], ["O", 0.4685, 0.3531, 0.7451], ["O", 0.2386, 0.5149, 0.9097], ["O", 0.0539, 0.8918, 0.8066], ["Y", 0.5288, 0.0287, 0.6952], ["O", 0.1011, 0.9171, 0.7444], ["O", 0.0126, 0.3611, 0.6855], ["O", 0.0031, 0.1034, 0.7194], ["O", 0.5137, 0.0043, 0.9659], ["N", 0.385, 0.614, 0.7647], ["Y", 0.3191, 0.9173, 0.9388], ["O", 0.8398, 0.8729, 0.923], ["N", 0.2113, 0.8607, 0.894], ["O", 0.1329, 0.8045, 0.965], ["O", 0.6594, 0.3222, 0.629], ["B", 0.512, 0.2224, 0.8296], ["Y", 0.7146, 0.712, 0.6613], ["Y", 0.673, 0.0202, 0.9355], ["O", 0.9973, 0.0055, 0.63], ["B", 0.8895, 0.9613, 0.7121], ["O", 0.6502, 0.8345, 0.9652], ["Y", 0.0149, 0.3249, 0.9311], ["B", 0.9032, 0.5891, 0.6459], ["Y", 0.1202, 0.7413, 0.7264], ["Y", 0.1016, 0.5958, 0.8144], ["B", 0.7204, 0.9732, 0.747]]}, "definitions": "The barrier for holes is the channel's valence edge less the insulator's, and that for electrons is the insulator's conduction edge less the channel's. By our own rule, the glass's valence edge passes over one filled level for every 20 anions, which in oxides usually puts it 0.2 to 0.7 eV under the highest, and with nitrogen can put it further. Its conduction edge passes over up to as many empty levels that are spread over fewer than ten atoms.", "run_times": ["r²SCAN and HSE06 on the channel's crystal (8 atoms): 8 s on 16 vCPUs (Intel Xeon).", "melt, quench and vibrations of the glass with PET-MAD, 6 runs (111 atoms): 1,964 to 2,758 s each on 4 vCPUs (AMD EPYC).", "r²SCAN relaxation of the glass in the DFT code, 6 runs (111 atoms): 169 to 713 s each on 16 vCPUs (Intel Xeon).", "levels of the glass in the DFT code, once with HSE06 and twice with dielectric-dependent PBE0, 6 runs (111 atoms): 288 to 372 s each on 16 vCPUs (Intel Xeon).", "melt and quench of the insulator on the channel with PET-MAD, 10 runs (283 atoms): 841 to 4,399 s each on 16 vCPUs (AMD EPYC, Intel Xeon).", "r²SCAN relaxation of the stack in the DFT code, 10 runs (379 atoms): 277 to 618 s each on 16 vCPUs (Intel Xeon)."]}